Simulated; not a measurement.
{"formula": "K2Cr2AsSe6", "space_group": "C2/m", "property": "refractive index and optical absorption", "method": {"name": "r²SCAN+rVV10 by independent particles, moved to HSE06's gap, without excitons, local fields, phonons or spin–orbit coupling", "program": "dft", "known_error": "We have no test on magnets, and in our tests on 54 other crystals with direct gaps over 1.2 eV, it missed the refractive index measured below the gap by 3% on average."}, "notes": ["In a magnet one shift for all transitions is crude, and those within an ion's own shell, which colour many such crystals, are missing.", "HSE06 can open a false gap in a magnetic chalcogenide, pnictide or intermetallic compound of V, Cr, Fe, Co or Ni that is really a metal, or make a real gap far too wide: in one of our tests three times the measured one.", "The onsets share the error of HSE06's gap. In our tests on 44 magnetic insulators of 3d metals, HSE06 missed the measured gap, mostly an edge of absorption, by 0.7 eV on average, and was usually too wide.", "The remaining notes are on the crystal's structure and ground state.", "Without a U, the gap in r²SCAN+rVV10 of a compound with moments on an open d shell can be several times too narrow.", "r²SCAN+rVV10 can choose the wrong magnetic order, or give one to a crystal that really has none."], "caution": "Some of these results are doubtful; see the notes after them.", "values": {"refractive_index_at_long_wavelengths": 2.98, "electronic_permittivity": 8.86, "refractive_index_at_589_nm": 3.46, "refractive_index_at_589_nm_by_polarisation": {"perpendicular to the ab plane": 2.77, "along b": 3.74, "along a": 3.79}, "birefringence_at_long_wavelengths": 0.569, "birefringence_at_589_nm": 1.018, "abbe_number": null, "onset_of_direct_absorption_at_1_per_μm_eV": 1.08, "onset_above_band_gap_eV": 0.49, "onset_of_direct_absorption_at_10_per_μm_eV": 2.1, "direct_absorption_at_589_nm_per_μm": 10, "efficiency_of_an_ideal_solar_cell_0.5_μm_thick_by_direct_absorption_percent": 12.5}, "structure": {"cell": {"a": 6.457, "b": 11.226, "c": 7.914, "beta": 105.44}, "sites": [["K", "4g", 0, 0.1645, 0], ["Cr", "4h", 0, 0.3326, 0.5], ["As", "2c", 0, 0, 0.5], ["Se", "4i", 0.2851, 0, 0.3181], ["Se", "8j", 0.2309, 0.1703, 0.6811]], "relaxed_in": "r²SCAN+rVV10", "starting_structure": "a calculated one from the Alexandria database"}, "ground_state": {"method": "r²SCAN+rVV10", "program": "dft", "energy_above_hull_meV_per_atom": 13, "magnetic_order": "ferromagnetic", "kind_of_order_is_decided_in_this_method": false}, "notes_on_the_results": {"notes": ["Every transition is moved up by 0.29 eV, which makes the least direct gap 1.02 eV, as in HSE06. The band gap in HSE06 is 0.59 eV, and without a phonon or the flip of a spin nothing is absorbed between the two.", "The transition across r²SCAN+rVV10's least direct gap, at Γ, is allowed: its Kane energy 2|p|²/m is 1.20 eV, as a mean over polarisations. That is summed over the 2 transitions within about 0.03 eV of the lowest.", "Some polarisation reaches 1 per μm at 1.06 eV, and at 1.44 eV all of them do, a spread of 0.39 eV. The first polarisation lies along b and the last at 8° from c, 90° apart.", "Up to 8 eV, the mean ε₂, smoothed by 0.1 eV, has peaks of 1.7 at 1.3 eV, 12 at 2.8 eV and 13 at 4.4 eV.", "Light of 589 nm lies above the direct gap, so the index there is the real part of a complex one, which we haven't tested and which can change fast with the wavelength. The mean index rises by 0.8230 from 656 to 486 nm, for an Abbe number of 3.0, which doesn't count, since the crystal absorbs at or near those wavelengths.", "Sunlight (AM1.5G) offers 62.9 mA/cm² above the band gap of 0.59 eV, of which a film 500 nm thick on a mirror, with no reflection at its front, absorbs 43.8 by direct transitions. With only the radiative loss of a perfect absorber with that gap, a film's efficiency would be 12.5%.", "The remaining notes are on the crystal's structure and ground state.", "The magnetic order is undecided, since the lowest states are too close to rank with confidence."]}, "run_times": {"this_property": ["HSE06 single point with band energies, 2 runs (11 atoms, 30 k-points, bands at 10 k-points, spin-polarised): 33 to 85 s each on 16 vCPUs.", "PBEsol+U single point, 6 runs (11 atoms, 12 k-points, spin-polarised): 13 to 19 s each on 4 vCPUs (Intel Xeon), summing to 96 s.", "PBEsol+U search for the lowest filling of the orbitals (11 atoms, 12 k-points, spin-polarised, light settings): 15 s on 4 vCPUs (Intel Xeon).", "r²SCAN+rVV10 single point with independent-particle optics (11 atoms, 160 k-points, 80-point k-mesh for the optics, 142 bands, k·p interpolation between the k-points, spin-polarised): 1.8 min on 16 vCPUs (Intel Xeon).", "r²SCAN+rVV10 single point with independent-particle optics (11 atoms, 160 k-points, 1 k-point for the optics, 27 empty bands, spin-polarised): 95 s on 16 vCPUs (Intel Xeon).", "Together these used 92 vCPU-minutes."]}}